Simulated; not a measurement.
{"property": "core-level binding energies and their shifts (XPS)", "surface": "amorphous Al₂O₃ with 7.2 OH per nm²", "species": "What this step leaves on the surface.", "step": "First ligand exchange, on amorphous Al₂O₃ with 7.2 OH per nm²: ZnEt₂ binds at O–H and loses Et as C₂H₆", "equation": "O–H* + ZnEt₂ → O–ZnEt* + C₂H₆", "notation": "A star marks what is bound to the surface. Et is ethyl.", "molecules": ["ZnEt₂, diethylzinc (DEZ)", "C₂H₆, ethane"], "structure_from": "r²SCAN+rVV10 in our DFT code relaxed it, after a search with a learned potential. In that functional the step's energy is -2.13 eV, where a negative one is downhill. That doesn't show that the step occurs, and the product may have lower forms.", "series": ["Core levels after a step on several surfaces: ZnEt₂ binds at X–H and loses Et as C₂H₆, changing the surface"], "slab": "The slab was cut from a glass that the learned potential PET-MAD-S 1.6 quenched from the melt, and that r²SCAN+rVV10 relaxed to zero stress. Its lower part is held, and carries three split water molecules. That potential placed the water, and annealed the slab, and r²SCAN+rVV10 then chose among several forms. Here its cell has 36 Al, 61 O, 18 H, Zn and 2 C in all, on 1.11 nm², which makes 0.90 of the added species per nm². This is one patch of 1.1 nm² of one glass, whose sites differ from each other and from other patches'. The clean face is metastable, as a rearranged form of a slab of 111 atoms lies about 1.0 eV lower in r²SCAN+rVV10.", "definition": "A binding energy is the energy that takes one electron out of that atom's core shell, with the other electrons relaxed and the nuclei held, as in the main line of an X-ray photoelectron spectrum (XPS). It counts from the clean face's vacuum level, with the substrate's own lines held where they are on the clean face, as spectra are aligned in practice. A measured spectrum counts from the sample's Fermi level, and so lies several eV lower, so it's the distances between the lines here, the substrate's included, that compare with one. A shift is this line less the other, so that a positive one is a higher binding energy. Its initial-state part is the change in the depth of the shell's Kohn–Sham level without a hole, and its final-state part is the rest, which is negative where the hole is better screened. Satellites, multiplets and vibrations are left out.", "method": "Plane-wave PAW DFT in VASP 6.6.1, in r²SCAN, HSE06 and PBEsol, all on that one structure, with a cutoff of 450 eV, real-space projectors, Gaussian smearing of 0.05 eV, the Γ point, and the Coulomb kernel cut off across the vacuum. The PAW files are Al_GW, O, H, Zn and C. Each energy is the difference of two self-consistent total energies, with and without the hole (ΔSCF). The hole is spherical and has no spin, and the rest of the core is frozen. The runs have no spin. The electron leaves the slab. Our own classical correction turns the thin slab, with a hole in every cell, into a thick solid with one hole. It treats the hole as a charge in a layered dielectric (after Komsa and Pasquarello, Phys. Rev. Lett. 110, 095505, 2013), whose permittivity is the slab's own answer to a field in r²SCAN. With a hole the bands' fillings are held, with few or no empty bands, so VASP's warnings of too few bands and of their order are expected. The energy is minimised until a step gains under 3 meV, or for at most 16 steps (twice, if those still gain over 30), in PBEsol from the ground state's orbitals, and then in each other functional from the last one's. That aims at the state which grows out of the ground state, though where the hole pulls an empty level down, electrons can drift into it. Charges are Bader's, from critic2, and count the hole's own. They're only a rough guide to a shift, since a hole makes its atom's basin swell, and the border between two atoms of one element moves easily. So a species' gain of Bader electrons overstates what the hole draws from the slab, most of all where its atom is bonded to the surface. A bond here is a distance within about 0.4 Å of the sum of two covalent radii.", "scale": "The calculation gives only differences, so each functional is made to match one measured line of each element, which no shift depends on: Zn 2p3/2 at 1021.8 eV from the Fermi level in zinc (as given by the X-Ray Data Booklet), with HSE06 made to match r²SCAN on ZnMe2 gas instead; C 1s at 290.84 eV in CH4 gas (as given by Wang and Chong, 2025); O 1s at 539.9 eV in H2O gas (as given by Ozaki et al., 2016); Al 2p3/2 at 72.7 eV from the Fermi level in aluminium (as given by Preobrajenski et al., 2021), with HSE06 made to match r²SCAN on AlCl3 gas instead. ", "known_errors": "Our lab check was on OH, water and small molecules on oxides, half of them on TiO₂. r²SCAN missed 14 measured shifts between two lines of one element in one sample by 0.30 eV on average, or 11% of their mean size (HSE06 by 0.31 eV and PBEsol by 0.29 eV), and by 1.1 at most, and had the right sign in 14 of the 14 of 0.2 eV or more. It missed 4 distances between lines of unlike elements by 0.34 eV on average, or 0.16% (HSE06 by 0.26 eV and PBEsol by 0.53 eV), and by 0.5 at most. That met our own marks. It had no case like this one, with such a species on this sort of substrate, so these values' errors may be larger. The scale of Zn and Al is set in a metallic crystal, and carries over to other materials less well. On such scales r²SCAN's binding energies of gases were off from measurements by -0.1 to +0.1 eV for Sn, -1.2 to -0.3 eV for Ti, -1.1 to -0.3 eV for Cr, +0.3 to +0.4 eV for Fe and +0.2 to +0.9 eV for Co (at most 0.3%), and no other element was tested. A distance between such a line and another element's has that error too, and shifts between like compounds should be surer. On the molecules by which we chose the PAW files, r²SCAN's shifts differed on average from those of all-electron PySCF, whose whole core relaxes, by 0.14 eV for Zn (6%; 3 molecules; 0.29 eV in the final-state part alone), 0.05 eV for C (1%; 10 molecules; 0.03 eV in the final-state part alone), 0.03 eV for O (2%; 8 molecules; 0.05 eV in the final-state part alone) and 0.15 eV for Al (6%; 6 molecules; 0.09 eV in the final-state part alone). In tests on a few insulators and semiconductors, a line moved by 0.03 eV on average and 0.16 at most with the holes twice as far apart, at the same coverage (21 holes, in PBEsol); by 0.03 eV on average and 0.10 at most with a thicker slab (9 holes, in PBEsol); by 0.01 eV on average and 0.08 at most with a finer k-mesh (15 holes, in PBEsol); by 0.03 eV on average and 0.13 at most with a cutoff of 600 eV and exact projectors (9 holes, in r²SCAN). Between our thin slabs of one compound, the distance of the substrate's own lines from each other varies by up to about 0.4 eV (0.7 in SrTiO₃). No shift of a surface species from a free molecule was checked against measurements, and such a one also has the error of the face's vacuum level. The lines are for this coverage, and include the field of the species in the other cells. In three PBEsol tests outside metals, a quarter of the coverage moved a line by 0.14 to 0.37 eV, or 14 to 27% of the species' change to the vacuum level. A line also depends on its structure: bonds 0.02 Å shorter moved one molecule's Hf 4f by 0.22 eV.", "substrate": {"about": "Its own lines are of a hole on one atom near the clean slab's middle, which is only 5 Å under its outermost atoms, moved by their initial-state shifts to the mean of that element's atoms there.", "binding_energy_eV": {"Al 2p3/2": {"r²SCAN": 79.2, "HSE06": 79.16, "PBEsol": 78.93}, "O 1s": {"r²SCAN": 536.03, "HSE06": 535.99, "PBEsol": 536.04}}, "standard_deviation_of_those_atoms'_levels_in_r²SCAN_eV": {"Al": 0.38, "O": 0.44}, "electronic_permittivity_in_the_slab's_middle_in_r²SCAN": 2.8, "change_of_the_vacuum_level_from_the_clean_face's_in_r²SCAN_eV": -0.39}, "lines": [{"line": "Zn 2p3/2", "atom": "Zn1", "which_is": "Zn in C2H5Zn, bonded to C, and to 2 O of the surface", "atoms_like_it_with_itself": 1, "bond_lengths_ang": {"C": [1.93], "surface O": [1.93, 1.98]}, "height_over_the_clean_face's_outermost_heavy_atom_ang": -0.3, "binding_energy_eV": {"r²SCAN": 1027.68, "HSE06": 1027.75, "PBEsol": 1027.57}, "shifts": [{"from": "free ZnEt2's Zn bonded to 2 C", "eV": {"r²SCAN": -0.74, "HSE06": -0.65, "PBEsol": -0.8}, "initial-state_part_in_r²SCAN_eV": -0.16, "final-state_part_in_r²SCAN_eV": -0.58}], "in_r²SCAN": {"bader_charge_without_and_with_the_hole_e": [1.01, 1.58], "species'_gain_of_bader_electrons_with_the_hole": 0.21, "correction_for_the_hole's_images_already_included_eV": 2.95}}, {"line": "C 1s", "atom": "C2", "which_is": "C in C2H5Zn, bonded to 2 H, C and Zn", "atoms_like_it_with_itself": 1, "bond_lengths_ang": {"H": [1.09, 1.1], "C": [1.53], "Zn": [1.93]}, "height_over_the_clean_face's_outermost_heavy_atom_ang": 1.0, "binding_energy_eV": {"r²SCAN": 289.39, "HSE06": 289.41, "PBEsol": 289.48}, "shifts": [{"from": "free ZnEt2's C bonded to 2 H, C and Zn", "eV": {"r²SCAN": -0.06, "HSE06": -0.06, "PBEsol": -0.13}, "initial-state_part_in_r²SCAN_eV": 0.74, "final-state_part_in_r²SCAN_eV": -0.8}], "in_r²SCAN": {"bader_charge_without_and_with_the_hole_e": [-0.31, -1.15], "species'_gain_of_bader_electrons_with_the_hole": 0.16, "correction_for_the_hole's_images_already_included_eV": 3.09}}, {"line": "C 1s", "atom": "C3", "which_is": "C in C2H5Zn, bonded to 3 H and C", "atoms_like_it_with_itself": 1, "bond_lengths_ang": {"H": [1.09, 1.09, 1.1], "C": [1.53]}, "height_over_the_clean_face's_outermost_heavy_atom_ang": 0.8, "binding_energy_eV": {"r²SCAN": 290.07, "HSE06": 290.1, "PBEsol": 290.04}, "shifts": [{"from": "free ZnEt2's C bonded to 3 H and C", "eV": {"r²SCAN": -0.3, "HSE06": -0.27, "PBEsol": -0.36}, "initial-state_part_in_r²SCAN_eV": 0.53, "final-state_part_in_r²SCAN_eV": -0.83}], "in_r²SCAN": {"bader_charge_without_and_with_the_hole_e": [0.03, -1.1], "species'_gain_of_bader_electrons_with_the_hole": 0.11, "correction_for_the_hole's_images_already_included_eV": 3.09}}, {"line": "O 1s", "atom": "O4", "which_is": "surface O bonded to H and Al, and to Zn of the species", "atoms_like_it_with_itself": 1, "bond_lengths_ang": {"H": [0.96], "Al": [1.89], "species Zn": [1.93]}, "height_over_the_clean_face's_outermost_heavy_atom_ang": -0.5, "binding_energy_eV": {"r²SCAN": 537.65, "HSE06": 537.64, "PBEsol": 537.65}, "shifts": [{"from": "the substrate's own line", "eV": {"r²SCAN": 1.62, "HSE06": 1.65, "PBEsol": 1.61}, "initial-state_part_in_r²SCAN_eV": 0.96, "final-state_part_in_r²SCAN_eV": 0.66}], "in_r²SCAN": {"bader_charge_without_and_with_the_hole_e": [-1.41, -0.83], "correction_for_the_hole's_images_already_included_eV": 2.9}}, {"line": "O 1s", "atom": "O5", "which_is": "surface O bonded to 2 Al, and to Zn of the species", "atoms_like_it_with_itself": 1, "bond_lengths_ang": {"Al": [1.78, 1.83], "species Zn": [1.98]}, "height_over_the_clean_face's_outermost_heavy_atom_ang": -2.2, "binding_energy_eV": {"r²SCAN": 536.12, "HSE06": 536.08, "PBEsol": 536.17}, "shifts": [{"from": "the substrate's own line", "eV": {"r²SCAN": 0.09, "HSE06": 0.09, "PBEsol": 0.13}, "initial-state_part_in_r²SCAN_eV": 0.32, "final-state_part_in_r²SCAN_eV": -0.23}], "in_r²SCAN": {"bader_charge_without_and_with_the_hole_e": [-1.56, -0.91], "correction_for_the_hole's_images_already_included_eV": 2.73}}], "agreement_of_the_functionals": {"shifts_whose_sign_they_agree_on": 3, "shifts_whose_sign_they_disagree_on": 0, "other_shifts_within_0.1_eV_of_zero_in_one_or_more": 2, "their_mean_span": "0.08 eV, or 14% of the shifts' mean size"}, "clean_face's_top_atoms'_binding_energies_in_r²SCAN_eV": ["O bonded to H and 2 Al, 1.3 Å deep: 537.32", "O bonded to H and 2 Al, 2.4 Å deep: 537.54", "O bonded to H and Al, 0.0 Å deep: 536.31", "O bonded to H and Al, 0.5 Å deep: 537.19", "O bonded to H and 3 Al, 2.9 Å deep: 537.35", "O bonded to 3 Al, 2.8 Å deep: 535.97", "O bonded to 3 Al, 2.8 Å deep: 536.76", "O bonded to 2 Al, 2.5 Å deep: 535.84"], "structure": {"about": "In Å, with z along the outward normal. The atoms with lines are numbered, and the rest of the species and the slab's nearest atoms follow.", "cell_ang": [[10.363, 0.0, 0.0], [-0.074, 10.699, 0.0], [0.0, 0.0, 24.0]], "atoms": ["Zn1 0.00 0.00 0.00", "C2 0.88 1.16 1.27", "C3 0.60 2.66 1.07", "O4 -1.05 -1.61 -0.20", "O5 -0.31 -0.07 -1.95", "H 1.17 3.27 1.77", "H 0.82 3.00 0.06", "H -0.46 2.89 1.24", "H 0.57 0.86 2.28", "H 1.95 0.95 1.22", "H -0.99 -2.41 0.32", "Al 0.99 0.82 -2.78", "Al -1.21 -1.66 -2.08", "H 2.77 2.52 -0.10", "H -3.25 -1.65 -0.90", "O -3.06 -1.94 -1.80", "O 0.92 2.57 -2.49", "O -1.31 -1.47 -3.95", "O 0.39 0.54 -4.45", "Al -1.49 0.39 -4.32", "O -0.55 -3.43 -2.12", "O 3.45 2.29 -0.73", "O 2.49 -0.01 -2.24", "O -1.80 2.11 -3.67", "H 4.79 -0.27 0.55", "O 4.35 -0.55 -0.25", "O -3.17 0.22 -3.47", "Al 3.94 0.67 -1.43", "O 1.93 5.40 -2.10", "O -1.48 4.44 -2.20", "Al -0.63 3.29 -3.17", "Al 1.90 3.98 -3.22"]}, "run_times": ["the ground state of a slab in VASP, in PBEsol and then r²SCAN and then HSE06, with its answer to a field (118 atoms): 742 s on 16 vCPUs (Intel Xeon).", "a core hole of a slab in VASP, in PBEsol and then r²SCAN and then HSE06, 5 runs (118 atoms): 367 to 710 s each on 16 vCPUs (AMD EPYC, Intel Xeon)."]}